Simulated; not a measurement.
{"formula": "Zr6AuBi", "space_group": "Pm-3", "property": "surface energy and work function", "of": {"face": "(1 1 0)", "terminations": ["half a plane of AuBi, with 2 Zr at 0.99 Å beneath it as cut", "half a plane of AuBi, with 2 Zr at 0.99 Å beneath it as cut"]}, "method": {"name": "r²SCAN on a slab", "program": "dft", "known_error": "In our r²SCAN tests, work functions were 0.2 eV too low on average and up to 0.7 (37 faces of 16 crystals), and five elements' mean surface energies within 21% of measurement; compounds' are untested."}, "notes": ["The surface stress is rough: in our test on one face of a metal, it went from 0.8 to 1.9 N/m with the mesh and the thickness.", "The cut leaves half of one plane on each side, and a face that ends in a whole plane can have very different values.", "The cut breaks 22.6 Zr–Zr (2.71 to 3.43 Å), 13.5 Zr–Au (3.11 Å) and 13.5 Zr–Bi (3.15 Å) bonds per nm², for the two new faces together.", "The slab's two sides end in the same planes, but their atoms may lie differently, so its energy and stress are their means, and any pair of numbers has one for each.", "The slab is bare and stoichiometric. A learned potential (PET-OMat) chose its cut and starting positions, from which r²SCAN relaxed it, with its middle held. A reconstruction may have been missed, and no other thickness was tried.", "The values leave out spin–orbit coupling."], "structure": {"cell": {"a": 5.597}, "sites": [["Zr", "6f", 0.242, 0, 0.5], ["Au", "1a", 0, 0, 0], ["Bi", "1b", 0.5, 0.5, 0.5]], "relaxed_in": "r²SCAN", "starting_structure": "a calculated one from the Alexandria database", "slab": {"atoms": 48, "thickness_A": 11.9, "surface_cell": {"a": 5.6, "b": 15.83, "gamma": 90.0}}}, "values": {"mean_surface_energy_J_per_m2": 1.69, "work_function_eV": [3.78, 3.84], "mean_tensile_surface_stress_averaged_over_directions_N_per_m": 1.7, "outer_atoms_move_out_from_slab_middle_A": [{"Au": -0.41, "Bi": 0.01}, {"Au": -0.43, "Bi": -0.01}]}, "ground_state": {"method": "r²SCAN", "program": "dft", "energy_above_hull_meV_per_atom": 18, "magnetic_order": "none"}, "notes_on_the_results": {"notes": ["Another cut of this face gives 1.69 J/m², as the mean of its two sides.", "Another cut of this face gives 1.7 J/m²."]}, "run_times": {"this_property": ["The learned potential PET-OMat, first guess at the structure, which DFT may not use (8 atoms): 8 s on 4 vCPUs (AMD EPYC).", "The learned potential PET-OMat, screening and relaxations of candidate slabs, 3 runs (at most 112 atoms): from 36 s (1 face) to 2.9 min (9 faces) on 16 vCPUs, summing to 4.2 min.", "r²SCAN relaxation in a fixed cell, 6 runs (cell with vacuum): from 72 s (48 atoms, 28 k-points, 7 steps) to 3.3 min (48 atoms, 20 k-points, 6 steps) on 16 vCPUs, summing to 13 min.", "r²SCAN single point, 9 runs: from 45 s (16 atoms, 600 k-points) to 3.8 min (48 atoms, 35 k-points, cell with vacuum) on 16 vCPUs (Intel Xeon), summing to 17 min.", "r²SCAN single point, 3 runs (8 atoms): from 70 s (1,200 k-points) to 2.9 min (1,218 k-points) on 4 vCPUs (Intel Xeon), summing to 5.7 min.", "Together these used 9.5 vCPU-hours.", "These runs were for 6 cuts of its faces together."]}}